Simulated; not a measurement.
{"formula": "Rb2SeBr6", "space_group": "Fm-3m", "property": "refractive index and optical absorption", "method": {"name": "r²SCAN+rVV10 by independent particles, moved to HSE06's gap, without excitons, local fields, phonons or spin–orbit coupling", "program": "dft", "known_error": "In our tests on 54 crystals with direct gaps over 1.2 eV, it missed the refractive index measured below the gap by 3% on average, while Abbe numbers were about a quarter too high, and absorption near the edge was often only half the measured."}, "notes": ["The onsets share the error of HSE06's gap. In our tests on 150 semiconductors to which it gave 1 to 4 eV, HSE06 missed the measured gap by 0.3 eV on average, and was up to about 1 eV too narrow in ionic ones.", "The remaining notes are on the crystal's structure and ground state.", "The gap of a halide in r²SCAN+rVV10 is typically 25 to 35% too narrow, by our tests."], "caution": "Some of these results are doubtful; see the notes after them.", "values": {"refractive_index_at_long_wavelengths": 2.34, "electronic_permittivity": 5.45, "refractive_index_at_589_nm": 2.66, "abbe_number": null, "onset_of_direct_absorption_at_1_per_μm_eV": 2.68, "onset_above_band_gap_eV": 0.34, "onset_of_direct_absorption_at_10_per_μm_eV": 2.72, "direct_absorption_at_589_nm_per_μm": 0, "efficiency_of_an_ideal_solar_cell_0.5_μm_thick_by_direct_absorption_percent": 7.9}, "structure": {"cell": {"a": 10.466}, "sites": [["Rb", "8c", 0.25, 0.25, 0.25], ["Se", "4a", 0, 0, 0], ["Br", "24e", 0.2464, 0, 0]], "relaxed_in": "r²SCAN+rVV10", "starting_structure": "a calculated one from the Alexandria database"}, "ground_state": {"method": "r²SCAN+rVV10", "program": "dft", "energy_above_hull_meV_per_atom": 0, "magnetic_order": "none"}, "notes_on_the_results": {"notes": ["Every transition is moved up by 0.46 eV, which makes the least direct gap 2.68 eV, as in HSE06. The band gap in HSE06 is 2.34 eV, and without phonons nothing is absorbed between the two.", "The transition across r²SCAN+rVV10's least direct gap, at L, is allowed: its Kane energy 2|p|²/m is 4.37 eV, as a mean over polarisations. That is summed over the 4 transitions within about 0.03 eV of the lowest.", "Up to 10 eV, the mean ε₂, smoothed by 0.1 eV, has peaks of 7.9 at 3.1 eV, 10 at 4.1 eV and 6.1 at 8.8 eV.", "The index rises by 0.4758 from 656 to 486 nm, for an Abbe number of 3.5, which doesn't count, since the crystal absorbs at or near those wavelengths.", "Sunlight (AM1.5G) offers 8.3 mA/cm² above the band gap of 2.34 eV, of which a film 500 nm thick on a mirror, with no reflection at its front, absorbs 4.2 by direct transitions. With only the radiative loss of a perfect absorber with that gap, a film's efficiency would be 7.9%. With so indirect a gap a real film also absorbs with a phonon's help, as silicon does, and could be far more efficient.", "Spin–orbit coupling, which is left out, narrows the least direct gap by 0.13 eV, and may move the onsets by as much."]}, "run_times": {"this_property": ["HSE06 single point with band energies (9 atoms, 3×3×3 k-mesh, bands at 3 k-points): 12 s on 16 vCPUs (Intel Xeon).", "r²SCAN+rVV10 single point with independent-particle optics (9 atoms, 4×4×4 k-mesh, 89 bands, k·p interpolation between the k-points): 41 s on 4 vCPUs (Intel Xeon).", "r²SCAN+rVV10 single point with independent-particle optics (9 atoms, 4×4×4 k-mesh, 1 k-point for the optics, 18 empty bands): 30 s on 4 vCPUs (Intel Xeon).", "Together these used 7.9 vCPU-minutes."]}}